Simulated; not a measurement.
{"formula": "NaSr4Sb3O12", "space_group": "P2_1/c", "property": "band gap under pressure", "method": {"name": "r²SCAN, from cells of slightly less and more volume with the shape and atoms relaxed, at 0 K", "program": "dft", "known_error": "In our tests of r²SCAN on nine mostly stiff crystals without moments, the gap's dE/d ln V was on average 1.0 eV from the measured one and its dE/dP 7 meV per GPa, though a soft crystal's error per GPa can be many times that."}, "notes": ["The slopes leave out spin–orbit coupling, which can change them.", "The remaining notes are on the crystal's structure and ground state.", "The gap in r²SCAN is typically 20 to 30% too narrow, by our tests."], "values": {"gap_slope_with_pressure_meV_per_GPa": 56.9, "gap_slope_with_log_volume_eV": -7.07, "least_direct_gap_slope_with_log_volume_eV": null, "hydrostatic_bulk_modulus_GPa": 124}, "structure": {"cell": {"a": 8.119, "b": 8.103, "c": 11.453, "beta": 134.83}, "sites": [["Na", "2a", 0, 0, 0], ["Sr", "4e", 0.0268, 0.246, 0.2617], ["Sr", "4e", 0.4618, 0.7454, 0.7262], ["Sb", "2b", 0.5, 0, 0], ["Sb", "2c", 0, 0, 0.5], ["Sb", "2d", 0.5, 0, 0.5], ["O", "4e", 0.015, 0.7282, 0.0391], ["O", "4e", 0.2144, 0.5352, 0.9643], ["O", "4e", 0.2393, 0.5353, 0.4667], ["O", "4e", 0.2844, 0.0373, 0.7498], ["O", "4e", 0.3039, 0.0339, 0.2721], ["O", "4e", 0.4863, 0.2499, 0.0288]], "relaxed_in": "r²SCAN", "starting_structure": "a calculated one from the Materials Project"}, "ground_state": {"method": "r²SCAN", "program": "dft", "energy_above_hull_meV_per_atom": 15, "band_gap_eV": 3.06, "band_gap_with_spin_orbit_eV": 3.06, "magnetic_order": "none"}, "notes_on_the_results": {"notes": ["With 2% less and more volume (steps of 0.02 in ln V), and the shape and atoms relaxed, the pressure changes by +2.61 and −2.37 GPa, which is a bulk modulus of 124 GPa. Each 1% of volume changes a by 0.34%, b by 0.32% and c by 0.30%, and the angles too.", "The r²SCAN gap changes by +144 meV when squeezed and by −139 meV when stretched, so dE/d ln V is −7.07 eV and dE/dP is 56.9 meV per GPa.", "The least direct gap is given no slope, since the cell folds the bands of a smaller one."]}, "run_times": {"this_property": ["r²SCAN relaxation in a fixed cell, 7 runs (40 atoms, 90 k-points): from 20 s (2 steps) to 1.7 min (4 steps) on 16 vCPUs, summing to 6.0 min.", "r²SCAN single point with band energies, 3 runs (40 atoms, 3×3×3 k-mesh, bands at 44 k-points): 17 to 38 s each on 16 vCPUs, summing to 74 s.", "Together these used 1.9 vCPU-hours."]}}